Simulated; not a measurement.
{"formula": "CaRu4P3", "space_group": "P4/mmm", "property": "relaxed structure and formation energy", "method": {"name": "r²SCAN", "program": "dft", "known_error": "On compounds other than oxides and halides in our tests, it missed measured formation enthalpies by 0.06 eV per atom and volumes by 1.6% on average. Its competing phases and elements may have used any of our builds. Put on one zero, their energies agreed within 0.13 meV per atom in nine of ten, but about one magnetic run in fifty ended in another state."}, "notes": ["A learned potential took the relaxation's first steps, and DFT finished it. No distortion of lower symmetry was looked for, except any that an order of spins or orbitals brings, so the crystal may be unstable against one.", "The hull is built from a list of measured and predicted phases of these elements, in the same method. Most of those were relaxed by a learned potential and then loosely by DFT, which in a few left the potential's cell as it was.", "In our tests the cohesive energies of 22 transition metals missed by 0.4 eV per atom on average, and a compound carries its elements' errors in proportion.", "The states at the Fermi level are averaged over about 0.1 eV.", "A label such as P1 counts that element's sites, in the structure's order.", "The formation energy is relative to fcc Ca, hcp Ru and black P (measured enthalpies usually start from red P or else from white P, which lies higher).", "Our list of phases has no other structure of this formula, so none was compared."], "values": {"formation_energy_eV_per_atom": -0.758, "energy_above_hull_meV_per_atom": 67, "cohesive_energy_eV_per_atom": 5.44, "band_gap_eV": 0.0, "states_at_fermi_level_per_eV_per_atom": 0.66, "unenhanced_sommerfeld_coefficient_mJ_per_K2_per_mol_of_atoms": 1.55, "density_g_per_cm3": 7.25, "volume_Å3_per_atom": 15.38, "magnetic_order": "none", "dimensions_of_bonding": 3, "is_polar": false, "nearest_neighbours_Å": {"Ru–P": 2.28, "Ca–P": 3.13}, "neighbours": {"Ca": "8 P at 3.13 Å [distorted CaP₈ cube]", "Ru": "4 P (2 at 2.28 and 2 at 2.43 Å) and 5 Ru (1 at 2.77 and 4 at 2.82 Å) [RuP₄ tetrahedron, angles 106 to 121°]", "P1": "8 Ru at 2.43 Å", "P2": "4 Ru at 2.28 Å and 4 Ca at 3.13 Å"}, "shortest_distances_of_other_pairs_Å": {"Ca–Ru": 3.19, "Ca–Ca": 3.98}, "lowest_mixture_of_other_formulas": [{"formula": "CaRu2P2", "space_group": "I4/mmm", "share_of_atoms": 0.446, "formation_energy_eV_per_atom": -1.028, "structure_is_from": "the Materials Project"}, {"formula": "Ca2Ru12P7", "space_group": "P-6", "share_of_atoms": 0.375, "formation_energy_eV_per_atom": -0.713, "structure_is_from": "Alexandria"}, {"formula": "Ru3P2", "space_group": "P-3m1", "share_of_atoms": 0.179, "formation_energy_eV_per_atom": -0.557, "structure_is_from": "Alexandria"}], "energy_above_that_mixture_meV_per_atom": 67}, "structure": {"cell": {"a": 3.981, "c": 7.761}, "sites": [["Ca", "1a", 0, 0, 0], ["Ru", "4i", 0, 0.5, 0.3213], ["P", "1b", 0, 0, 0.5], ["P", "2h", 0.5, 0.5, 0.1771]], "relaxed_in": "r²SCAN", "before_relaxation": {"source": "a calculated one from the Alexandria database", "space_group": "P4/mmm", "cell": {"a": 4.007, "c": 7.74}, "sites": [["Ca", "1a", 0, 0, 0], ["Ru", "4i", 0, 0.5, 0.319], ["P", "1b", 0, 0, 0.5], ["P", "2h", 0.5, 0.5, 0.1704]]}}, "notes_on_the_results": {"notes": ["Through its 8 P, Ca shares faces with 4 Ca, edges with 4 Ca and 8 Ru, and corners with 16 Ru. Through its 4 P, Ru shares edges with 2 Ca and 5 Ru, and corners with 4 Ca and 10 Ru (Ru–P–Ru 109 to 180°).", "No lower state came from starting with parallel or opposed spins."]}, "run_times": {"relaxation_and_ground_state": ["The learned potential PET-MAD, first guess at the structure, which DFT may not use (8 atoms): 12 s on 4 vCPUs (AMD EPYC).", "r²SCAN single point, 11 runs: from 7 s (8 atoms, 294 k-points, light settings) to 20 s (16 atoms, 196 k-points, spin-polarised, light settings) on 4 vCPUs (AMD EPYC), summing to 2.6 min.", "r²SCAN single point (16 atoms, 147 k-points, spin-polarised, light settings): 9 s on 16 vCPUs (AMD EPYC).", "r²SCAN relaxation (8 atoms, 294 k-points, 5 steps): 12 s on 4 vCPUs (AMD EPYC).", "r²SCAN relaxation (8 atoms, 810 k-points, 5 steps): 8 s on 16 vCPUs (AMD EPYC).", "r²SCAN single point with band energies (8 atoms, 384 k-points, bands at 186 k-points): 14 s on 4 vCPUs (AMD EPYC).", "Together these used 17 vCPU-minutes."]}}